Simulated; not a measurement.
{"formula": "Ag4SiO4", "space_group": "P4_2/n", "property": "self-trapping of a carrier as a small polaron", "of": {"carrier": "electron"}, "method": {"name": "r²SCAN supercell at one k-point, searched from several distortions in PBEsol, with the carrier's self-interaction avoided by taking its energy from an orbital of the distorted, neutral cell and its forces from a run with a twentieth of it", "program": "VASP 6.6.1, with our DFT code for the permittivities", "known_error": "In 34 cases in oxides and halides, of which only three were free holes, it agreed with measurement on whether a carrier traps itself."}, "notes": ["A starting distortion around a single atom was calculated for Ag, and for no other element.", "The remaining notes are on the crystal's structure and ground state.", "r²SCAN puts Cu's and Ag's filled d levels too high, so such a compound's gap is typically 0.8 to 1.5 eV too narrow, and can close."], "structure": {"origin_choice": 2, "cell": {"a": 7.415, "c": 4.758}, "sites": [["Ag", "8g", 0.0733, 0.6389, 0.208], ["Si", "2a", 0.25, 0.25, 0.25], ["O", "8g", 0.0794, 0.1871, 0.0549]], "relaxed_in": "r²SCAN", "starting_structure": "a measured one from the Crystallography Open Database"}, "values": {"trapping_energy_eV": 0.0}, "ground_state": {"method": "r²SCAN", "program": "our DFT code", "energy_above_hull_meV_per_atom": 0, "magnetic_order": "none"}, "notes_on_the_results": {"notes": ["The supercell has 72 atoms, and its images lie 10.5 Å apart. In that cell, at one mean-value k-point, away from Γ, VASP relaxed two starting distortions with PBEsol, in which none bound the electron, and then the likeliest of them with r²SCAN. In r²SCAN, at that k-point, the undistorted cell's lowest empty orbital is 64% on Ag and 33% on O, counting only what lies within spheres about the atoms, which would miss much of it if it is s-like.", "No self-trapped electron was found. From the likeliest starting structure it spread too far to count as localised in both functionals, even when the forces that it exerts on the atoms were artificially increased. So the trapping energy is given as 0. A large polaron, wider than the cell, isn't ruled out."]}, "run_times": {"this_property": ["Our DFT code, r²SCAN single point (18 atoms, 45 k-points): 9 s on 4 vCPUs (AMD EPYC).", "Our DFT code, r²SCAN DFPT Γ-point phonons, permittivity and Born charges with their ground state (18 atoms, 90 k-points, further k-points of its own for the field's response): 4.6 min on 4 vCPUs (Intel Xeon 6975P-C)."]}}